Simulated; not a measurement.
{"formula": "Ag2O", "space_group": "Pn-3m", "property": "orbital make-up of the electronic states", "method": {"name": "r²SCAN, with Löwdin's projections of the states", "program": "our DFT code", "known_error": "In our tests on 61 crystals, our DFT code and VASP agreed within 0.05 eV on a centre and 1 point on a share nine times in ten, but another choice of orbitals often changes a share by 10 to 60% of itself, and typically moves a centre by 0.1 eV, or by 0.3 for an early metal's d and 0.7 for a metal's p."}, "notes": ["Our DFT code projects the states on free atoms' orbitals, made orthogonal by Löwdin's method, and our own script averages over energy, so counts and shares are approximate.", "A shell's centre is the mean energy of the middle 80% of its filled states, over all its element's atoms, and its marks are the means around their 10% and 90% points. Its count includes its share of the bonds, so a formally empty shell has one too.", "What a shell has below the lowest energy that is counted, as in the 2s bands of N, O and F, is left out, so its count can be short.", "Energies are from the valence-band top, and states are counted down to −12 eV. A shell may have gaps between its marks, so its centre is a mean and needn't be a level. Weight in a distant band can pull a mark far out, and the centre too.", "The shares of the highest filled and the lowest empty state are means over any states that are degenerate with them. Those within 0.3 eV can differ, since a flatter band nearby can outweigh that state.", "The remaining notes are on the crystal's structure and ground state.", "r²SCAN puts Cu's and Ag's filled d levels too high, so such a compound's gap is typically 0.8 to 1.5 eV too narrow, and can close."], "caution": "Some of these results are doubtful; see the notes after them.", "structure": {"origin_choice": 2, "cell": {"a": 4.757}, "sites": [["Ag", "4b", 0, 0, 0], ["O", "2a", 0.25, 0.25, 0.25]], "relaxed_in": "r²SCAN", "starting_structure": "a measured one from the Crystallography Open Database"}, "values": {"filled_shells": {"Ag 4d": {"electrons_per_atom": 9.7, "centre_eV": -3.36, "lower_mark_eV": -5.2, "upper_mark_eV": -1.8}, "O 2p": {"electrons_per_atom": 5.1, "centre_eV": -4.23, "lower_mark_eV": -6.5, "upper_mark_eV": -0.9}}, "shares_within_0.3_eV_of_the_valence_band_top_percent": {"Ag 4d": 50, "O 2p": 35, "the rest": 15}, "shares_within_0.3_eV_of_the_conduction_band_bottom_percent": {"Ag 4d": 38, "O 2p": 5, "the rest": 57}, "shares_of_the_highest_filled_state_percent": {"Ag 4d": 50, "O 2p": 35, "the rest": 15}, "shares_of_the_lowest_empty_state_percent": {"Ag 4d": 41, "the rest": 59}}, "ground_state": {"method": "r²SCAN", "program": "our DFT code", "energy_above_hull_meV_per_atom": 0, "magnetic_order": "none"}, "notes_on_the_results": {"notes": ["The rest of the states lies in shells that aren't named, such as most elements' outer s, or in no orbital, as between the atoms. At the conduction-band bottom it is so large that the named shells are a poor description. Most metals' empty p shells aren't projected on, so their neighbours' counts and shares take in part of that weight."]}, "run_times": {"this_property": ["Our DFT code, r²SCAN single point with density of states (6 atoms, 6×6×6 k-mesh, 12×12×12 k-mesh for the density of states): 11 s on 4 vCPUs (Intel Xeon)."]}}